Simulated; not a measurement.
{"formula": "C40H28MnN2O6", "space_group": "P-1", "property": "magnetic ground state among collinear orders", "method": {"name": "r²SCAN+rVV10", "program": "dft", "known_error": "On insulators without a U in our tests, it told rightly whether a magnet has a net moment or is an antiferromagnet in 124 of 135, missed measured ordered moments by 0.4 μB on average, and gave an order to 9 of 22 that really have none. Its competing phases and elements may have used any of our builds. Put on one zero, their energies agreed within 0.13 meV per atom in nine of ten, but about one magnetic run in fifty ended in another state."}, "notes": ["The moments are spins alone, and a site's is that within a sphere whose radius is about 0.4 of its atom's shortest bond.", "Without a U, the gap in r²SCAN+rVV10 of a compound with moments on an open d shell can be several times too narrow."], "caution": "Some of these results are doubtful; see the notes after them.", "structure": {"cell": {"a": 8.169, "b": 9.86, "c": 10.712, "alpha": 111.65, "beta": 96.5, "gamma": 107.79}, "sites": [["N", "2i", 0.2554, 0.0672, 0.9263], ["H", "2i", -0.0148, 0.4363, 0.1043], ["H", "2i", 0.0606, 0.1135, 0.7184], ["H", "2i", 0.0807, 0.9235, 0.5168], ["H", "2i", 0.1043, 0.3551, 0.9232], ["H", "2i", 0.1765, 0.7215, 0.5438], ["H", "2i", 0.2103, 0.8371, 0.799], ["H", "2i", 0.2626, 0.8295, 0.1151], ["H", "2i", 0.3249, 0.301, 0.0536], ["H", "2i", 0.3448, 0.0547, 0.4096], ["H", "2i", 0.4063, 0.5924, 0.7291], ["H", "2i", 0.3609, 0.6196, 0.9665], ["H", "2i", 0.4623, 0.5633, 0.1831], ["H", "2i", 0.4836, 0.1045, 0.2364], ["H", "2i", 0.492, 0.8301, 0.342], ["Mn", "1a", 0, 0, 0], ["C", "2i", 0.0203, 0.2033, 0.7052], ["C", "2i", 0.0062, 0.5434, 0.1937], ["C", "2i", 0.0454, 0.3401, 0.8206], ["C", "2i", 0.0592, 0.8171, 0.4258], ["C", "2i", 0.0874, 0.5633, 0.3257], ["C", "2i", 0.1136, 0.7032, 0.4414], ["C", "2i", 0.1232, 0.2982, 0.2443], ["C", "2i", 0.1466, 0.4462, 0.3451], ["C", "2i", 0.1916, 0.1981, 0.2877], ["C", "2i", 0.2868, 0.2585, 0.4297], ["C", "2i", 0.3055, 0.4097, 0.5217], ["C", "2i", 0.3084, 0.9565, 0.8463], ["C", "2i", 0.3615, 0.1723, 0.4809], ["C", "2i", 0.3739, 0.2157, 0.9897], ["C", "2i", 0.3955, 0.4752, 0.6613], ["C", "2i", 0.3979, 0.857, 0.1045], ["C", "2i", 0.4504, 0.2361, 0.6186], ["C", "2i", 0.4671, 0.3879, 0.7087], ["C", "2i", 0.4524, 0.7412, 0.0224], ["C", "2i", 0.479, 0.9892, 0.8277], ["O", "2i", 0.0428, 0.2421, 0.1138], ["O", "2i", 0.1668, 0.0618, 0.199], ["O", "2i", 0.2371, 0.498, 0.4795]], "relaxed_in": "r²SCAN+rVV10", "starting_structure": "a measured one from the Crystallography Open Database"}, "values": {"magnetic_order": "ferromagnetic", "kind_of_order_is_decided_in_this_method": false, "net_moment_μB_per_formula_unit": 5.0, "magnetisation_T": 0.079, "site_moments_μB": {"Mn": 4.16}}, "ground_state": {"method": "r²SCAN+rVV10", "program": "dft", "energy_above_hull_meV_per_atom": 215}, "notes_on_the_results": {"notes": ["Its volume ends 7% smaller than in the measured structure from which it began. The calculation leaves out thermal and zero-point expansion.", "The magnetic order is undecided, since the lowest states are too close to rank with confidence. One of them has opposed spins and no net moment, and the values are for another. The spins lie 8.2 Å or more apart and hardly couple, so they would be paramagnetic at all but the lowest temperatures.", "This is the lowest state found from eight collinear starts. With the full k-points, and relaxed only where that promised a gain, the best other state, in which the share of Mn–Mn pairs that are opposed is none at 8.17 Å, all at 9.86 Å and none at 10.71 Å, lies within 0.1 meV per Mn of it.", "Holding a net 1 μB per Mn in place of 5 costs 1.8 eV with no atom moved, so that wasn't relaxed."]}}